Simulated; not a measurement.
{"formula": "Mg6AgSn5", "space_group": "Cmmm", "property": "Bader charges", "method": {"name": "r²SCAN, with Bader's analysis of the density", "program": "our DFT code", "known_error": "In our tests on over 100 crystals, our DFT code's and VASP's mean charges of an element differed by 0.01 e in the median, and by about 0.3 e at most, in perchlorates, where our DFT code's match a calculation with all the electrons."}, "notes": ["Sites are numbered by element in the order of the structure's list, and are given only where an element's atoms differ by 0.05 e or more.", "A Bader charge is not an oxidation state: in a salt it's usually smaller, and in an alloy it also counts how the atoms share the space.", "Our own script averages the atoms' charges, and gives any maximum of the density on a bond between two like atoms of a non-metal or metalloid to those atoms.", "Electrons between the atoms, as in an electride, count as an atom's unless the density has a maximum there.", "The values leave out spin–orbit coupling.", "The remaining notes are on the crystal's structure and ground state.", "r²SCAN puts grey tin, the reference for Sn, about 0.1 eV per atom too far below white tin, the metal (against the real difference in Mehl et al., arXiv:2010.07168). So a metal's formation energy can be about 0.1 eV too high for each Sn atom, as our fit to measured intermetallics also finds, with a wide scatter. That changes its energy above the hull only where elemental Sn is a competing phase."], "structure": {"cell": {"a": 5.295, "b": 16.117, "c": 6.422}, "sites": [["Mg", "4k", 0, 0, 0.249], ["Mg", "8n", 0, 0.3447, 0.2437], ["Ag", "2b", 0.5, 0, 0], ["Sn", "2c", 0.5, 0, 0.5], ["Sn", "4i", 0, 0.1672, 0], ["Sn", "4j", 0, 0.1805, 0.5]], "relaxed_in": "r²SCAN", "starting_structure": "a calculated one from the Alexandria database"}, "values": {"mean_charges_e": {"Mg": 1.49, "Ag": -1.35, "Sn": -1.52}, "charges_of_unlike_sites_e": {"Sn1": -2.01, "Sn2": -1.58, "Sn3": -1.21}, "mean_basin_volumes_Å3": {"Mg": 7.7, "Ag": 32.0, "Sn": 39.2}}, "ground_state": {"method": "r²SCAN", "program": "our DFT code", "energy_above_hull_meV_per_atom": 141, "magnetic_order": "none"}, "run_times": {"this_property": ["Our DFT code, r²SCAN single point with Bader charges (12 atoms, 320 k-points): 14 s on 16 vCPUs (AMD EPYC)."]}}